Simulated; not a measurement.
{"formula": "Nb5Si3N", "space_group": "P6_3/mcm", "property": "relaxed structure and formation energy", "method": {"name": "r²SCAN", "program": "dft", "known_error": "On alloys and other crystals with few anions or none in our tests, it missed measured formation enthalpies by 0.05 eV per atom and volumes by 1.5% on average. Its competing phases and elements may have used any of our builds. Put on one zero, their energies agreed within 0.13 meV per atom in nine of ten, but about one magnetic run in fifty ended in another state."}, "notes": ["A learned potential took the relaxation's first steps, and DFT finished it. No distortion of lower symmetry was looked for, except any that an order of spins or orbitals brings, so the crystal may be unstable against one.", "The hull is built from a list of measured and predicted phases of these elements, in the same method. Most of those were relaxed by a learned potential and then loosely by DFT, which in a few left the potential's cell as it was.", "In our tests the cohesive energies of 22 transition metals missed by 0.4 eV per atom on average, and a compound carries its elements' errors in proportion.", "The states at the Fermi level are averaged over about 0.1 eV.", "A label such as Nb1 counts that element's sites, in the structure's order.", "The formation energy is relative to bcc Nb, diamond Si and N₂ molecules.", "Our list of phases has no other structure of this formula, so none was compared.", "The relaxed crystal is itself among the listed phases, one from the Materials Project."], "values": {"formation_energy_eV_per_atom": -0.856, "energy_above_hull_meV_per_atom": 3, "cohesive_energy_eV_per_atom": 6.52, "band_gap_eV": 0.0, "states_at_fermi_level_per_eV_per_atom": 0.35, "unenhanced_sommerfeld_coefficient_mJ_per_K2_per_mol_of_atoms": 0.82, "density_g_per_cm3": 7.14, "volume_Å3_per_atom": 14.54, "magnetic_order": "none", "dimensions_of_bonding": 3, "is_polar": false, "nearest_neighbours_Å": {"Nb–N": 2.2, "Nb–Si": 2.64}, "neighbours": {"Nb1": "6 Si at 2.64 Å and 8 Nb (2 at 2.69 and 6 at 3.24 Å)", "Nb2": "2 N at 2.20 Å (75° apart), 5 Si (2 at 2.65, 1 at 2.70 and 2 at 2.99 Å) and 10 Nb (2 at 3.02, 4 at 3.20 and 4 at 3.24 Å)", "Si": "9 Nb at 2.64 to 2.99 Å", "N": "6 Nb at 2.20 Å [NNb₆ octahedron, angles 87 to 93°]"}, "shortest_distances_of_other_pairs_Å": {"Si–Si": 3.03}, "lowest_mixture_of_other_formulas": [{"formula": "Nb5Si3", "space_group": "I4/mcm", "share_of_atoms": 0.79, "formation_energy_eV_per_atom": -0.738, "structure_is_from": "the Materials Project"}, {"formula": "NbN", "space_group": "P-62m", "share_of_atoms": 0.123, "formation_energy_eV_per_atom": -1.338, "structure_is_by_analogy": true}, {"formula": "Si3N4", "space_group": "P6_3/m", "share_of_atoms": 0.086, "formation_energy_eV_per_atom": -1.283, "structure_is_from": "the Materials Project"}], "energy_above_that_mixture_meV_per_atom": 3}, "structure": {"cell": {"a": 7.499, "c": 5.374}, "sites": [["Nb", "4d", "1/3", "2/3", 0], ["Nb", "6g", 0.2327, 0, 0.25], ["Si", "6g", 0.5934, 0, 0.25], ["N", "2b", 0, 0, 0]], "relaxed_in": "r²SCAN", "before_relaxation": {"source": "a calculated one from the Materials Project", "space_group": "P6_3/mcm", "cell": {"a": 7.52, "c": 5.409}, "sites": [["Nb", "4d", "1/3", "2/3", 0], ["Nb", "6g", 0.2339, 0, 0.25], ["Si", "6g", 0.5937, 0, 0.25], ["N", "2b", 0, 0, 0]]}}, "notes_on_the_results": {"notes": ["No lower state came from starting with parallel spins."]}, "run_times": {"relaxation_and_ground_state": ["The learned potential PET-MAD, first guess at the structure, which DFT may not use (18 atoms): 24 s on 4 vCPUs (AMD EPYC).", "r²SCAN single point, 5 runs (18 atoms): from 10 s (175 k-points, light settings) to 20 s (441 k-points) on 4 vCPUs (AMD EPYC), summing to 77 s.", "r²SCAN relaxation (18 atoms, 175 k-points, 5 steps): 8 s on 16 vCPUs (AMD EPYC).", "r²SCAN single point with band energies (18 atoms, 216 k-points, bands at 96 k-points): 11 s on 16 vCPUs (AMD EPYC).", "Together these used 12 vCPU-minutes."]}}